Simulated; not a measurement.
{"formula": "VRu3", "space_group": "Pmm2", "property": "electric field gradients and quadrupole couplings", "method": {"name": "r²SCAN", "program": "dft", "known_error": "In our tests on 74 crystals, 83 quadrupole couplings of various elements lay typically 10% from the measured ones, and within 25% four times in five, though small ones can be far off."}, "notes": ["The gradients are for atoms at rest. Vzz is the tensor's principal value of largest size. A coupling is the size of eQVzz/h, for the isotope's tabulated quadrupole moment Q (Stone, IAEA, INDC(NDS)-0833, 2021). A site's number counts its element's sites in the structure's order."], "caution": "Some of these results are doubtful; see the notes after them.", "values": {"sites": {"V": {"Vzz_1e21_V_per_m2": -1.3, "asymmetry": 0.64, "Vzz_axis": "along b", "isotope": "51V", "quadrupole_coupling_size_MHz": 1.64, "highest_NQR_line_MHz": 0.336}, "Ru1": {"Vzz_1e21_V_per_m2": 2.42, "asymmetry": 0.73, "isotope": "101Ru", "quadrupole_coupling_size_MHz": 26.9, "highest_NQR_line_MHz": 7.45}, "Ru2": {"Vzz_1e21_V_per_m2": 1.63, "asymmetry": 0.59, "isotope": "101Ru", "quadrupole_coupling_size_MHz": 18.2, "highest_NQR_line_MHz": 5.15}, "Ru3": {"Vzz_1e21_V_per_m2": 0.58, "asymmetry": 0.76, "isotope": "101Ru", "quadrupole_coupling_size_MHz": 6.42, "highest_NQR_line_MHz": 1.77}}}, "structure": {"cell": {"a": 2.755, "b": 4.239, "c": 4.603}, "sites": [["V", "1a", 0, 0, 0], ["Ru", "1b", 0, 0.5, 0.3576], ["Ru", "1c", 0.5, 0, 0.5092], ["Ru", "1d", 0.5, 0.5, 0.8724]], "relaxed_in": "r²SCAN", "starting_structure": "a calculated one from the Alexandria database"}, "ground_state": {"method": "r²SCAN", "program": "dft", "energy_above_hull_meV_per_atom": 90, "magnetic_order": "none"}, "notes_on_the_results": {"notes": ["By Löwdin's projections, V's d orbitals hold 3.84 electrons, and dxy + dx²−y² − (dxz + dyz)/2 − dz² is +0.01, with z along the axis of Vzz. These counts move charge from anions to cations, so they compare only between sites with like neighbours, and to about 0.03 electron. A positive imbalance makes Vzz more positive, but uneven p orbitals, which aren't counted, often outweigh it.", "At Ru1, Ru2 and Ru3, a coarser mesh of k-points may change the gradient by up to a quarter, or by 0.04 × 10²¹ V/m² where it is small.", "The remaining notes are on the crystal's structure and ground state.", "Another structure of this formula, one from the Materials Project in space group P6_3/mmc, lies 19 meV per atom below the crystal."]}, "run_times": {"this_property": ["r²SCAN single point with electric field gradients, 2 runs (4 atoms): 17 s (7,280 k-points) and 71 s (17,680 k-points) on 16 vCPUs (Intel Xeon).", "r²SCAN single point (4 atoms, 3,740 k-points): 87 s on 4 vCPUs (Intel Xeon).", "Together these used 29 vCPU-minutes."]}}